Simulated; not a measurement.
{"formula": "PbCl2", "space_group": "Pnma", "property": "an insulator's quasiparticle gap, as photoemission measures it", "method": {"name": "G₀W₀, starting from the crystal as relaxed in r²SCAN+rVV10", "program": "dft", "settings": {"start": "PBE"}, "as_run": ["G₀W₀ from PBE, by the DFT code, on the structure that r²SCAN+rVV10 relaxed in the DFT code, with the screening's full dependence on frequency and without spin–orbit coupling or phonons."], "by_quantity": ["band gap, least direct gap: G₀W₀ from PBE"], "in_general": "One step of many-body perturbation theory corrects a starting functional's band edges for screened exchange and correlation. Excitons, phonons and spin–orbit coupling, which usually lower absorption edges, are left out. Started from r²SCAN it averaged 0.1 eV above 24 simple solids' measured gaps, and started from HSE06 0.3, scattering by 0.2. From r²SCAN, shallow filled d levels left gaps too narrow, by 1.4 eV in CuCl and 0.5 in ZnO, probably partly because our basis is incomplete. The DFT code calculates the quasiparticle levels. Our own scripts extrapolate them in plane waves and k-points, interpolate the corrections onto the crystal's denser bands, and for heavy atoms may estimate spin–orbit coupling from its effect in r²SCAN.", "caveats": ["One step of GW depends on its start. From PBE it usually leaves gaps too narrow, most with shallow filled d levels, or where it more than doubles PBE's gap."]}, "notes": ["G₀W₀ from PBE, by the DFT code, on the structure that r²SCAN+rVV10 relaxed in the DFT code, with the screening's full dependence on frequency and without spin–orbit coupling or phonons."], "caution": "Some of these results are doubtful; see the notes after them.", "values": {"band_gap_by_G₀W₀_from_PBE_in_eV": 5.35, "least_direct_gap_by_G₀W₀_from_PBE_in_eV": 5.46, "excess_of_the_least_direct_gap_over_the_band_gap_by_G₀W₀_from_PBE_in_eV": 0.11}, "structure": {"cell": {"a": 7.564, "b": 4.52, "c": 9.05}, "sites": [["Pb", "4c", 0.2382, 0.25, 0.0966], ["Cl", "4c", 0.0207, 0.25, 0.8382], ["Cl", "4c", 0.1422, 0.25, 0.4247]], "relaxed_in": "r²SCAN+rVV10", "starting_structure": "a measured one from the Crystallography Open Database"}, "notes_on_the_results": {"notes": ["Band gap by G₀W₀: 5.35 eV, indirect, from the zone-boundary point k = (0, 0.5, 0) to a point near k = (0.36, 0.26, 0.02). The least direct gap is 5.46 eV, at a point near k = (0.33, 0.31, 0). Here k is in the reciprocal axes of the conventional cell.", "In PBE, G₀W₀'s two edge states lie 3.84 eV apart. With bare exact exchange in place of PBE's exchange and correlation they would lie 10.9 eV apart, so screening takes back 5.5 eV. The quasiparticles' weights Z are 0.76 at the top and 0.81 at the bottom.", "Convergence: 18 k-points, with the screening and the empty bands cut off at 100 eV, give an unconverged 5.05 eV. Extrapolating the mesh, from 12 and 18 points, changes that by 0.00 eV. Extrapolating the basis, by runs with harder PAW files and cutoffs of up to 260 eV on a coarser mesh, and by a remainder that is fitted to higher cutoffs in small cells, changes it by +0.30 eV. An edge lies between the mesh's points, where the correction is interpolated. The numerical error is about ±0.07 eV, mostly from the basis.", "Spin–orbit coupling narrows r²SCAN's gap by 0.72 eV."], "on_the_method": {"caveats": ["An edge lies between the mesh's points, where the correction is interpolated. The numerical error is about ±0.07 eV, mostly from the basis."], "uncertainty_of_the_calculation": {"band gap": "0.07 eV"}}}, "run_times": {"this_calculation": ["G₀W₀@PBE quasiparticle energies with their ground state, 4 runs (12 atoms): from 71 s (2 k-points, 759 bands, 100 eV screening cutoff) to 9.3 min (12 k-points, 759 bands, 100 eV screening cutoff) on 4 vCPUs (Intel Xeon), summing to 19 min.", "G₀W₀@PBE quasiparticle energies with their ground state, 2 runs (12 atoms): 3.9 min (18 k-points, 759 bands, 100 eV screening cutoff) and 6.3 min (2 k-points, 3,018 bands, 260 eV screening cutoff) on 16 vCPUs.", "r²SCAN+rVV10 single point with band energies (12 atoms, 45 k-points, bands at 8 k-points): 5 s on 4 vCPUs (AMD EPYC).", "r²SCAN single point, 2 runs (12 atoms): 5 s (45 k-points) and 9 s (120 k-points) on 4 vCPUs (AMD EPYC).", "r²SCAN single point with band energies, 3 runs (12 atoms, 45 k-points): from 5 s (bands at 59 k-points) to 7 s (bands at 69 k-points) on 16 vCPUs (AMD EPYC), summing to 18 s.", "r²SCAN single point with band energies, 2 runs (12 atoms, 45 k-points): 5 s (bands at 3 k-points) and 6 s (bands at 10 k-points) on 4 vCPUs (AMD EPYC).", "r²SCAN+SOC single point with band energies (12 atoms, 45 k-points, with a search for the band edges over many further k-points): 9 s on 16 vCPUs (Intel Xeon).", "Together these used 4.1 vCPU-hours."]}}